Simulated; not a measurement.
{"formula": "Rh", "space_group": "Fm-3m", "property": "dilute substitutional solute", "of": {"solute": "Ge"}, "method": {"name": "r²SCAN supercell, relaxed in a fixed cell and corrected for its strain", "program": "dft", "known_error": "In pure non-magnetic metals, plain r²SCAN missed 22 measured heats of solution by 0.13 eV on average and up to 0.5, 32 changes of volume by 0.6 Å³ and up to 3.8, with transition metals' the worst, and 18 bindings with a vacancy by 0.07 eV and up to 0.2, and all three heats at saturation were 0.3 to 0.7 eV too high."}, "notes": ["One atom of Ge took the place of one of Rh in a supercell of 48 atoms that repeats every 9.3 Å, and the atoms were relaxed in the fixed cell.", "No site between the atoms was calculated. Each relaxation kept its starting symmetry, so a lower form with less would have been missed. Zero-point motion and the entropy of vibrations are left out."], "structure": {"cell": {"a": 3.8}, "sites": [["Rh", "4a", 0, 0, 0]], "relaxed_in": "r²SCAN", "starting_structure": "a measured one from the Crystallography Open Database"}, "values": {"replaces": "Rh", "heat_of_solution_from_its_element_eV": -0.83, "heat_of_solution_at_saturation_eV": 0.57, "change_of_volume_Å3_per_solute_atom": 0.3, "strongest_binding_with_a_neighbouring_vacancy_eV": 0.12}, "ground_state": {"method": "r²SCAN", "program": "dft", "energy_above_hull_meV_per_atom": 0, "magnetic_order": "none"}, "notes_on_the_results": {"notes": ["Its heat of solution is −0.83 eV, counted from Ge (space group Fd-3m), so dissolving it gives off heat. At saturation the heat is 0.57 eV, with a chemical potential, counted from the element at 0 K, of −1.41 eV for Ge, in equilibrium with solid Rh₂Ge from the Materials Project. The higher that is, the less dissolves.", "Relaxing moves the nearest atoms: 12 Rh by under 0.01 Å on average. By the cell's stress and the host's bulk modulus, each atom of Ge would swell the crystal by 0.3 Å³, or 2% of a mean atom's volume. No moment was put on the solute.", "Its binding energy with a vacancy of Rh at 2.69 Å is 0.12 eV, so they attract. There the Ge moves 0.10 Å towards the empty site. That is counted from the solute and the vacancy in cells of their own, with every cell corrected for its strain."]}, "run_times": {"this_property": ["Choice of a supercell: 4 s on 16 vCPUs (AMD EPYC).", "r²SCAN single point, 3 runs (1 atom, 12,096 k-points): 37 to 44 s each on 4 vCPUs (AMD EPYC), summing to 2.0 min.", "r²SCAN single point, 6 runs: from 57 s (47 atoms, 3×3×3 k-mesh, spin-polarised) to 4.7 min (47 atoms, 252 k-points) on 16 vCPUs (AMD EPYC), summing to 16 min.", "r²SCAN relaxation in a fixed cell, 6 runs (3×3×3 k-mesh): from 27 s to 56 s (both of those: 48 atoms, 4 steps) on 16 vCPUs (AMD EPYC), summing to 4.0 min.", "Together these used 5.4 vCPU-hours.", "Its runs, timed or not, include those on the perfect crystal, but not any shared ones behind its elements' energies and its competing phases."]}}